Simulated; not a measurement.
{"formula": "CsRb2BAs2", "space_group": "C2/c", "property": "refractive index and optical absorption", "method": {"name": "r²SCAN+rVV10 by independent particles, moved to HSE06's gap, without excitons, local fields, phonons or spin–orbit coupling", "program": "dft", "known_error": "In our tests on 54 crystals with direct gaps over 1.2 eV, it missed the refractive index measured below the gap by 3% on average, while Abbe numbers were about a quarter too high, and absorption near the edge was often only half the measured."}, "notes": ["Local fields, which are strong in a molecule or a molecular ion, would lower the index most along its bonds, and can halve the birefringence.", "The onsets share the error of HSE06's gap. In our tests on 150 semiconductors to which it gave 1 to 4 eV, HSE06 missed the measured gap by 0.3 eV on average, and was up to about 1 eV too narrow in ionic ones.", "Coordinates of k are in the reciprocal axes of the conventional cell.", "The remaining notes are on the crystal's structure and ground state.", "The gap in r²SCAN+rVV10 is typically 20 to 30% too narrow, by our tests."], "values": {"refractive_index_at_long_wavelengths": 2.22, "electronic_permittivity": 4.91, "refractive_index_at_589_nm": 2.52, "refractive_index_at_589_nm_by_polarisation": {"at 51° from c": 2.12, "along b": 2.12, "at 30° from a": 3.17}, "birefringence_at_long_wavelengths": 0.628, "birefringence_at_589_nm": 1.055, "abbe_number": null, "onset_of_direct_absorption_at_1_per_μm_eV": 2.57, "onset_above_band_gap_eV": 0.44, "onset_of_direct_absorption_at_10_per_μm_eV": 2.69, "direct_absorption_at_589_nm_per_μm": 0, "efficiency_of_an_ideal_solar_cell_0.5_μm_thick_by_direct_absorption_percent": 8.9}, "structure": {"cell": {"a": 9.987, "b": 9.265, "c": 9.821, "beta": 110.89}, "sites": [["Cs", "4e", 0, 0.1579, 0.25], ["Rb", "8f", 0.2094, 0.4477, 0.9832], ["B", "4e", 0, 0.7771, 0.25], ["As", "8f", 0.1234, 0.225, 0.6452]], "relaxed_in": "r²SCAN+rVV10", "starting_structure": "a calculated one, made by putting other elements into a structure from the Materials Project or the Crystallography Open Database and relaxing it with the learned potential PET-OMat"}, "ground_state": {"method": "r²SCAN+rVV10", "program": "dft", "energy_above_hull_meV_per_atom": 1, "magnetic_order": "none"}, "notes_on_the_results": {"notes": ["Every transition is moved up by 0.37 eV, which makes the least direct gap 2.57 eV, as in HSE06. The band gap in HSE06 is 2.13 eV, and without phonons nothing is absorbed between the two.", "The transition across r²SCAN+rVV10's least direct gap, at a point near k = (0.57, 0, −0.43), is forbidden or nearly so: its Kane energy 2|p|²/m is under 0.01 eV. The first transition at that point whose mean Kane energy is 1 eV or more lies 0.12 eV higher.", "Some polarisation reaches 1 per μm at 2.57 eV, and at 2.76 eV all of them do, a spread of 0.19 eV. The first polarisation lies at 30° from a and the last at 51° from c, 90° apart.", "Up to 10 eV, the mean ε₂, smoothed by 0.1 eV, has peaks of 7.4 at 3.3 eV and 3.7 at 7.4 eV.", "The mean index rises by 0.5258 from 656 to 486 nm, for an Abbe number of 2.9, which doesn't count, since the crystal absorbs at or near those wavelengths.", "Sunlight (AM1.5G) offers 11.8 mA/cm² above the band gap of 2.13 eV, of which a film 500 nm thick on a mirror, with no reflection at its front, absorbs 5.3 by direct transitions. With only the radiative loss of a perfect absorber with that gap, a film's efficiency would be 8.9%. With so indirect a gap a real film also absorbs with a phonon's help, as silicon does, and could be far more efficient."]}, "run_times": {"this_property": ["HSE06 single point with band energies (12 atoms, 30 k-points, bands at 8 k-points): 25 s on 16 vCPUs (AMD EPYC).", "r²SCAN+rVV10 single point with independent-particle optics (12 atoms, 45 k-points, 133 bands, k·p interpolation between the k-points): 58 s on 4 vCPUs (AMD EPYC).", "r²SCAN+rVV10 single point with independent-particle optics (12 atoms, 45 k-points, 1 k-point for the optics, 25 empty bands): 31 s on 4 vCPUs (AMD EPYC).", "Together these used 13 vCPU-minutes."]}}